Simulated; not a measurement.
{"fragment": "Al(CH3)3", "formula": "AlC3H9", "covered_by": "Cl*, 8 in the cell, or 7.2 a nm²", "face": "Mo(321)", "about": "Part of a network of reactions for the thermal atomic layer deposition of Mo on itself. The slab was cut from the crystal at rev-vdW-DF2's lattice (a = 3.149 Å), and is 8.2 Å thick, with its lowest 45% of atoms held. It has narrow (110) terraces, between close-packed steps. In rev-vdW-DF2's tests of this slab with Cl, CO and an adatom, a finer k-mesh than the energies' moved an energy of adsorption by up to 0.02 eV (0.9%), a wider cell (where the site was the same) by 0.010 eV (0.5%), and more held layers by 0.007 eV (0.4%), where the percentages are of those energies' mean size.", "method": "Plane-wave PAW DFT in our DFT code. rev-vdW-DF2 made the structures and vibrations, from starts that learned potentials proposed, and r²SCAN+rVV10, optB88-vdW and RPBE are single points on those structures. optB88-vdW is close kin to rev-vdW-DF2, so their agreement shows little. RPBE has no dispersion, so it binds large fragments too weakly, to the slab and to each other. A star marks what is adsorbed. Energies are electronic, with no zero-point energy unless they say so. PET-MAD ran with D3 dispersion. The slab is Mo66, with its lowest 30 atoms held, in a cell of 1.11 nm² by 27.5 Å, with a dipole correction. Its k-mesh is 2×2 shifted for structures and 3×3 for energies, which are extrapolated from a Gaussian smearing of 0.2 eV. Each energy had a search for lower electronic states. rev-vdW-DF2's also tested for a magnet, and the other methods have spin only where it found one. In a bond or a structure the slab's atoms are marked (s) and the layer's (l), and z is from the slab's highest atom under the layer alone. Atoms count as bonded within 1.22 times the sum of their covalent radii plus 0.1 Å, and hollows of different stacking aren't told apart. Wavenumbers are with the slab held still, so by the reduced mass the stretch of a bond to one of its atoms is too low, by up to about half where that atom is much the lighter. The layer is held still too, so the stretch of a heavy atom's bond to one of its light atoms can be several times too low. The layer's copies are spectators, and whatever the equation names is added to them. Every structure has that same count, which stay whole on the slab but are arranged anew, and its energy is taken against the layer alone, as its own search arranged it, which needn't be the lowest way. What is added can squeeze the spectators into the rest of a small cell, which can cost more than on a wide face at this coverage. Only a metal atom that is added, bare or in a complex, may bond to spectators, and not if one of its ligands is their like. Any other bond to one counts as another species, and so as another step. Whether such a layer would form, or last at a process's temperature, isn't tested here.", "the_layer_alone_in_rev-vdW-DF2": {"copies_by_their_bonds": {"Cl to 2 Mo": 5, "Cl to 3 Mo": 3}}, "known_errors": ["Against 9 binding energies of H, O and small molecules on Ru, Rh and Ir, derived from measurements, the mean absolute error was 0.33 eV (29% of the mean size) in rev-vdW-DF2, 0.49 (43%) in r²SCAN+rVV10, 0.33 (29%) in optB88-vdW and 0.29 (25%) in RPBE. In rev-vdW-DF2, all of them were too strong. RPBE's error is mostly that of NH₃ and two alkanes, which it binds too weakly or not at all. In rev-vdW-DF2, 7 differences between them of over 0.2 eV (0.61 on average) were 25% off, and 100% had the right sign. So rev-vdW-DF2 missed our pass mark (0.2 eV and 25%, with differences under 50% off and 85% right in sign). Trends between faces are barely tested. No measured case had a halogen, a precursor or a large ligand, or was on Mo or a compound.", "In all 26 whole reactions that were checked against tabulated enthalpies (of metal halides, carbonyls and RuO₄), all four methods put the way from the gaseous precursor to the film too far uphill, by a mean 1.6 to 1.9 eV a molecule (47% to 57% of the mean size). Their spread doesn't show this error, and how it's shared among the steps is unknown.", "That check is of clean faces. Among spectators only two values were checked, water's binding among O on Ru and CO's barrier to burning among O on Rh (with 0.44 of a layer, against the measured 0.5), and the mean absolute error was 0.18 eV (20% of the mean size) in rev-vdW-DF2, 0.33 (37%) in r²SCAN+rVV10, 0.18 (21%) in optB88-vdW and 0.27 (30%) in RPBE. These are too few for a pass.", "A lower arrangement may exist. A fragment that is no step's reactant has seldom had such a start.", "Of 161 random states and tops on covered faces, a search twice as long from another seed found one lower by over 0.1 eV for 29 (18%), by 1.12 eV at most, and only a higher one for 25. It found one for 1 of the 2 that had none.", "In 14 random cases with no spin in the narrower cells, VASP's r²SCAN+rVV10 gave the saddles' heights over their two ends within 0.008 eV of this program's on average (1.0% of their mean size), and 0.04 eV at worst."], "search": "The learned potential PET-MAD relaxed 56 starts, and then 48 changes to the lowest. The starts brought the free molecule down onto the layer or into a hole in it, or took its poses from the clean face, so a lower form may lie behind a barrier. Some were set aside, as it broke up (4 starts). Another learned potential relaxed the lowest again. DFT relaxed 6 of the proposed structures.", "reaction": "Al(CH3)3(g) → Al(CH3)3*", "its_energy_eV": {"covered": {"rev-vdW-DF2": -0.62, "r²SCAN+rVV10": -0.92, "optB88-vdW": -0.45, "RPBE": 1.44, "range": "2.36 eV, 275% of their mean size (0.47 eV without RPBE)", "signs": "differ, but only by RPBE's"}, "clean": {"rev-vdW-DF2": -2.46, "r²SCAN+rVV10": -2.84, "optB88-vdW": -2.37, "RPBE": -1.29}}, "rise_from_the_clean_face_eV": {"rev-vdW-DF2": 1.85, "r²SCAN+rVV10": 1.92, "optB88-vdW": 1.92, "RPBE": 2.73, "range": "0.88 eV, 42% of their mean size (0.07 eV without RPBE)", "signs": "agree"}, "entrance": "PET-MAD pressed the molecule through the layer onto the slab and lifted it off in several ways, and DFT relaxed only the highest point of the lowest one or two, with the height of its centre held and springs that keep its bonds from stretching far, which can raise it. A point whose layer then moved by over 0.8 Å is passed over, so the easiest way in may be lower. It lay 3.8 Å from the slab, and at -0.24 eV against the free molecule in rev-vdW-DF2. So no clear barrier over the gas was seen, but the potential may hide one further in.", "in_rev-vdW-DF2": {"bonded": "Al to 5 Mo; C to 1 Mo (×2); H to 1 Mo", "bonded_on_the_clean_face": "Al to 4 Mo; C to 1 Mo (×2)", "bonds_to_the_slab_Å": {"Al1–Mo(s)": [2.85, 2.89, 2.91, 3.14, 3.16], "C6–Mo(s)": [2.4], "C10–Mo(s)": [2.37], "H13–Mo(s)": [2.12]}, "own_bonds_Å": {"Al1–C2": 2.03, "Al1–C6": 2.1, "Al1–C10": 2.08}, "bader_charge_e": -0.1, "bader_charges_e": {"Al1": 1.86, "C2": -0.63, "C6": -0.73, "C10": -0.72}, "work_function_eV": {"the_layer_alone": 5.08, "with_it": 4.86}, "wavenumbers_cm-1": "133 139 165 172 185 203 234 257 331 335 367 378 398 468 493 539 542 617 644 681 697 1162 1171 1200 1288 1339 1371 1382 1396 1416 2647 2822 2935 2939 2952 3010 3014 3027 3045", "to_the_nearest_spectators_Å": ["H13–Cl(l) 2.51", "H8–Cl(l) 2.68", "H5–Cl(l) 3.09"], "structure_Å": "Al1 0.00 0.00 1.07; C2 -0.64 -0.67 2.88; H3 -1.15 0.16 3.39; H4 0.25 -0.94 3.46; H5 -1.32 -1.53 2.90; C6 2.03 -0.25 1.52; H7 1.88 -1.28 1.88; H8 3.10 -0.25 1.22; H9 2.00 0.45 2.36; C10 -0.50 1.98 1.48; H11 -1.52 1.76 1.83; H12 0.17 2.15 2.34; H13 -0.62 3.00 1.03; Mo(s) -0.81 -0.21 -1.65; Mo(s) 2.17 0.39 -0.79; Mo(s) 0.15 2.23 -0.79; Mo(s) -2.74 -1.02 -0.15; Mo(s) -0.76 -2.79 -0.14; Cl(l) 0.09 5.22 1.98; Cl(l) 4.20 2.06 2.02; Cl(l) -2.62 -3.83 1.30"}, "doubts": ["Some of these results are doubtful; see the notes after them."], "notes_on_the_results": {"doubts": ["In rev-vdW-DF2 1 of 6 starts of Al(CH3)3* didn't stay as they were. The lowest of those became Al(CH3)2* + CH3*, 0.04 eV above the given state, which may be short-lived.", "In rev-vdW-DF2 1 of 5 starts of Al(CH3)3* on the clean face didn't stay as they were. The lowest of those became Al(CH3)2* + CH3*, 0.77 eV below the given state, which may be short-lived."]}, "run_times": ["a search for a fragment's layers with the learned potential PET-MAD (84 atoms): 1,745 s on 16 vCPUs (AMD EPYC).", "anneals by molecular dynamics, and relaxations with a learned potential, and not DFT (74 atoms): 164 s on one shared H100.", "relaxations with a learned potential, and not DFT, 2 runs (74 to 87 atoms): 1 to 3 s each on one shared H100.", "rev-vdW-DF2 relaxation of a slab in our DFT code, 10 runs (74 to 87 atoms): 88 to 353 s each on 16 vCPUs (AMD EPYC, Intel Xeon).", "rev-vdW-DF2 single point on a slab in our DFT code, with a search for lower electronic states, 8 runs (74 to 87 atoms): 29 to 1,236 s each on 16 vCPUs (AMD EPYC, Intel Xeon).", "a search for a fragment's poses with the learned potential PET-MAD (79 atoms): 690 s on 16 vCPUs (AMD EPYC).", "a search for a fragment's poses among spectators with the learned potential PET-MAD (87 atoms): 591 s on 16 vCPUs (Intel Xeon).", "r²SCAN+rVV10 single point on a slab in our DFT code, with a search for lower electronic states, 4 runs (74 to 87 atoms): 159 to 829 s each on 16 vCPUs (AMD EPYC, Intel Xeon).", "optB88-vdW single point on a slab in our DFT code, with a search for lower electronic states, 4 runs (74 to 87 atoms): 83 to 304 s each on 16 vCPUs (AMD EPYC, Intel Xeon).", "RPBE single point on a slab in our DFT code, with a search for lower electronic states, 4 runs (74 to 87 atoms): 43 to 132 s each on 16 vCPUs (AMD EPYC, Intel Xeon).", "rev-vdW-DF2 force constants of an adsorbate by finite differences in our DFT code, 3 runs (87 atoms): 436 to 1,618 s each on 16 vCPUs (AMD EPYC, Intel Xeon).", "rev-vdW-DF2 relaxation with a molecule's height held in our DFT code, with the learned potential PET-MAD choosing the steps, 2 runs (87 atoms): 74 to 223 s each on 16 vCPUs (AMD EPYC)."]}